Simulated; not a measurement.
{"formula": "Ag6Ga", "space_group": "R-3m", "property": "plasma frequency and Fermi velocity", "method": {"name": "r²SCAN", "program": "The DFT code and BoltzTraP2 26.3.1", "known_error": "In our tests on 28 metals, its plasma frequencies missed the measured ones by 13% in the median and were mostly too high, most of all in the magnets Fe and FeSn, at 1.7 and 2.6 times the measured."}, "notes": ["BoltzTraP2 interpolated the bands from 512 irreducible k-points. The sums over the Fermi surface are at 300 K, without spin–orbit coupling. The plasma frequency is Drude's, unscreened. All electrons are taken to have one mean free path λ, which isn't calculated. Correlations that make electrons heavier are left out."], "structure": {"cell": {"a": 4.595, "c": 19.683}, "sites": [["Ag", "6c", 0, 0, 0.1407], ["Ag", "6c", 0, 0, 0.2875], ["Ag", "6c", 0, 0, 0.4296], ["Ga", "3a", 0, 0, 0]], "relaxed_in": "r²SCAN", "starting_structure": "a calculated one from the Alexandria database"}, "values": {"plasma_frequency_eV": 7.76, "rms_fermi_velocity_1e5_m_per_s": 11.8, "resistivity_times_mean_free_path_1e-16_ohm_m2": 9.9, "lowest_plasma_frequency_eV": 7.43, "highest_plasma_frequency_eV": 7.92, "resistivity_times_mean_free_path_along_best_axis_1e-16_ohm_m2": 9.48, "resistivity_times_mean_free_path_along_worst_axis_1e-16_ohm_m2": 10.9}, "ground_state": {"method": "r²SCAN", "program": "dft", "energy_above_hull_meV_per_atom": 41, "magnetic_order": "none"}, "notes_on_the_results": {"notes": ["The plasma frequency is 7.92 eV in the ab plane and 7.43 along c, with a root mean square of 7.76. On their own k-mesh, these sums have 0.28 states per eV and atom at the Fermi level.", "The resistivity times λ is 9.48 × 10⁻¹⁶ Ω m² in the ab plane and 10.9 along c, with a harmonic mean of 9.90."]}, "run_times": {"this_property": ["r²SCAN single point with band energies, 2 runs (7 atoms, 392 k-points): 13 s (bands at 80 k-points) and 21 s (bands at 168 k-points) on 4 vCPUs (AMD EPYC).", "r²SCAN single point with band energies, 3 runs (7 atoms, 392 k-points): from 9 s to 13 s (both of those: bands at 320 k-points) on 16 vCPUs (AMD EPYC), summing to 33 s.", "BoltzTraP2, band interpolation and Boltzmann transport, 3 runs (7 atoms, 5 bands): from 8 s (512 irreducible k-points) to 11 s (80 irreducible k-points) on 4 vCPUs (Intel Xeon), summing to 29 s.", "Together these used 13 vCPU-minutes."]}}